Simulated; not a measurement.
{"formula": "CaAl4S7", "space_group": "Pmn2_1", "property": "doping limits", "method": {"name": "r²SCAN supercells of the charged native defects, at one k-point, corrected for their size, and set against HSE06's band edges", "program": "VASP 6.6.1, with our DFT code for the band edges and the permittivity, and pydefect 0.10.1 for the correction", "known_error": "Where two crystals' limits differed by 0.75 eV or more, the one with the lower value had reached the higher measured carrier density in 26 of 26 p-type pairs, mostly against three oxides, and 36 of 47 n-type ones, and in wide gaps the limits can be too hopeful by 0.7 eV or more."}, "notes": ["The limits are from vacancies of Ca, Al and S; interstitial Ca, Al and S; the antisites S on Ca, S on Al, Ca on S, Al on S, Al on Ca and Ca on Al. Of the sites of S, only three were calculated. Net charges are in brackets, with any spin. With its electrons paired, each is taken at its usual charges, or, if it has none, at growing charges of both signs, up to one that is too great for it, and beyond 4 only as far as its ions' full charges lead. Unpaired electrons are tried where one of those states has a level for them. A listed state needn't be the defect's stable one anywhere in the gap, and at a high charge may include carriers that the host traps beside it. The supercell has 96 atoms, and its images lie 12.5 Å apart. There, at one mean-value k-point, away from Γ, VASP relaxed 109 defect structures with PBEsol, and then, with r²SCAN, each defect's best at each charge that it held. A relaxation stops, often at its first step in the second functional, once it is predicted to gain under 4 meV more in the first or 8 meV in the second, and that gain is counted. One that runs out of steps may have up to 50 meV left. The size correction (after Kumagai and Oba) uses a static permittivity of 6.9 to 8.2 by axis.", "A limit is the Fermi level at which the first of these native defects costs nothing, and says nothing of whether a dopant dissolves or is shallow.", "The remaining notes are on the crystal's structure and ground state.", "The gap in r²SCAN is typically 20 to 30% too narrow, by our tests."], "caution": "Some of these results are doubtful; see the notes after them.", "structure": {"cell": {"a": 15.119, "b": 6.263, "c": 6.065}, "sites": [["Ca", "2a", 0, 0.0793, 0], ["Al", "4b", 0.1203, 0.6522, 0.2228], ["Al", "4b", 0.2493, 0.8352, 0.7341], ["S", "2a", 0, 0.812, 0.3603], ["S", "4b", 0.1184, 0.7286, 0.8612], ["S", "4b", 0.1191, 0.3064, 0.3114], ["S", "4b", 0.2448, 0.8176, 0.3543]], "relaxed_in": "r²SCAN", "starting_structure": "a guess, made by putting other elements into another crystal's structure, and relaxing or resizing it with learned potentials"}, "values": {"host_band_gap_eV": 4.52, "p_type_limit_above_valence_band_eV": null, "n_type_limit_below_conduction_band_eV": 1.19, "growth_for_these_limits": "the best for each doping"}, "ground_state": {"method": "r²SCAN", "program": "our DFT code", "energy_above_hull_meV_per_atom": 53, "magnetic_order": "none"}, "notes_on_the_results": {"notes": ["Aligned by the mean electrostatic potential, HSE06's valence-band top lies 0.45 eV below r²SCAN's, and its conduction-band bottom 0.16 eV above r²SCAN's, whose gap is 3.92 eV with the supercell's settings. The chemical potentials are bounded by the crystal's competing phases, calculated in our DFT code with r²SCAN at 0 K. Any lower form of its own formula is ignored. These energies put the crystal 53 meV per atom above its competing phases of other formulas, so it is taken as level with them, which narrows the chemical potentials' range or fixes them. No growth is in equilibrium with so unstable a crystal. Its own atoms' chemical potentials are on average 0.05 eV higher than those that are used, and one element's may be many times that, which could shift a limit either way.", "p-type limit: not settled, since the whole cell rearranged around Ca on S (4+), which might pin first. The structures that did settle put it at 0.60 eV or more, counted from the valence-band top into the gap. With the Fermi level at that value, interstitial Ca (2+) costs nothing. This is with chemical potentials, counted from the elements at 0 K, of −5.25 eV for Ca, −3.11 eV for Al and 0.00 eV for S, in equilibrium with elemental S, solid Al₂S₃ from the Materials Project and solid CaAl₂S₄ from the Materials Project.", "In that growth, with the Fermi level at the valence-band top, the formation energies, in the order in which the donors would pin it, are −1.20 eV for interstitial Ca (2+), −1.61 eV for interstitial Al (3+), −0.71 eV for interstitial Al (2+, spin 1/2), −0.28 eV for Al on Ca (+), −0.55 eV for the S vacancy (3+, spin 1/2), −0.37 eV for S on Al (3+), −0.09 eV for the S vacancy (2+), 0.09 eV for S on Al (2+, spin 1/2), 0.15 eV for S on Ca (+, spin 1/2), 0.91 eV for Al on S (5+), 0.40 eV for S on Ca (2+), 1.45 eV for Al on S (4+, spin 1/2), 0.46 eV for S on Al (+), 1.51 eV for Al on S (3+), 1.63 eV for Ca on S (3+, spin 1/2), 2.18 eV for Ca on S (2+), 1.49 eV for interstitial Ca (+, spin 1/2), 4.06 eV for Al on S (2+, spin 1/2), 2.71 eV for the S vacancy (+, spin 1/2), 5.11 eV for Ca on S (+, spin 1/2) and 5.36 eV for Al on S (+). Where a defect costs more at a greater charge, by these energies it never takes that charge with the Fermi level in the gap. Interstitial Ca (2+) has 5 S at 2.67 to 2.84 Å.", "n-type limit: 1.19 eV, counted from the conduction-band bottom into the gap. With the Fermi level there, the Ca vacancy (2−) costs nothing. This is with chemical potentials, counted from the elements at 0 K, of −3.18 eV for Ca, 0.00 eV for Al and −2.07 eV for S, in equilibrium with elemental Al, solid Al₂S₃ from the Materials Project and solid CaAl₂S₄ from the Materials Project.", "In that growth, with the Fermi level at the conduction-band bottom, the formation energies, in the order in which the acceptors would pin it, are −2.38 eV for the Ca vacancy (2−), −1.24 eV for the Al vacancy (3−), −0.37 eV for interstitial S (2−), 0.05 eV for the S vacancy (2−), 0.34 eV for Al on S (3−), 0.63 eV for S on Ca (4−), 0.81 eV for S on Ca (3−, spin 1/2), 0.75 eV for Al on S (2−, spin 1/2), 0.43 eV for Ca on Al (−), 0.88 eV for the Al vacancy (2−, spin 1/2), 0.47 eV for the Ca vacancy (−, spin 1/2), 0.95 eV for S on Ca (2−), 0.73 eV for the S vacancy (−, spin 1/2), 3.53 eV for Ca on S (4−), 3.08 eV for Ca on S (3−, spin 1/2), 1.27 eV for Al on S (−), 2.97 eV for Ca on S (2−), 1.82 eV for interstitial S (−, spin 1/2), 2.79 eV for S on Ca (−, spin 1/2) and 3.71 eV for Ca on S (−, spin 1/2). Where a defect costs more at a greater charge, by these energies it never takes that charge with the Fermi level in the gap. Around the Ca vacancy (2−), its 5 nearest S (at first 2.75 to 2.97 Å away) move by up to 0.4 Å outwards and 0.1 Å inwards.", "HSE06 often falls short in a gap this wide. DD-RSH-CAM, a hybrid whose exact exchange follows the crystal's screening in r²SCAN, puts the band edges 5.5 eV apart, by our DFT code and without spin–orbit coupling. With its edges in place of HSE06's, the same defects would give an n-type limit of 1.61 eV. In our tests on four oxides and nitrides, published n-type limits lay within about 0.2 eV of DD-RSH-CAM's, and three p-type ones between the two hybrids'.", "S on Ca (4+) and S on Ca (3+) are left out, since each doesn't hold that charge here, and takes electrons from the valence band or from distant atoms. Whether a defect holds a charge was tested only in PBEsol or r²SCAN, so a state that is left out might be held with the Fermi level between r²SCAN's band edge and HSE06's."]}, "run_times": {"this_property": ["Our DFT code, r²SCAN single point (24 atoms, 18 k-points): 22 s on 4 vCPUs (AMD EPYC).", "Our DFT code, HSE06 single point with band energies (24 atoms, 12 k-points, bands at 5 k-points): 2.7 min on 16 vCPUs (AMD EPYC).", "Our DFT code, r²SCAN single point with band energies (24 atoms, 36 k-points, bands at 4 k-points): 35 s on 4 vCPUs (AMD EPYC).", "Our DFT code, r²SCAN DFPT Γ-point phonons, permittivity and Born charges with their ground state (24 atoms, 18 k-points, further k-points of its own for the field's response): 76 s on 16 vCPUs (AMD EPYC).", "pydefect, finite-size charge corrections, 150 runs: 2 to 4 s each on 4 vCPUs, summing to 5.6 min.", "Our DFT code, r²SCAN DFPT permittivity and Born charges with their ground state (24 atoms, 18 k-points, further k-points of its own for the field's response): 35 s on 16 vCPUs (Intel Xeon).", "Our DFT code, RPA@r²SCAN dielectric matrix at one q-point with its ground state (24 atoms, 2 k-points, 2,396 empty bands, 100 eV screening cutoff): 3.9 min on 16 vCPUs (Intel Xeon).", "Our DFT code, DD-RSH-CAM single point (24 atoms, 12 k-points): 2.0 min on 16 vCPUs (Intel Xeon).", "Our DFT code, DD-RSH-CAM's screened stand-in single point with band energies (24 atoms, 12 k-points, bands at 5 k-points): 4.5 min on 16 vCPUs (Intel Xeon).", "Its runs, timed or not, include those on the perfect crystal, and any on an element, but not those behind its hull of competing phases."]}}